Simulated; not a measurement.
{"defect": "one of the stack's own Si–Si bonds", "passivant": "H and OH", "place": "1.6 Å into the Si₀.₅Ge₀.₅ from interface 1, strained Si₀.₅Ge₀.₅(001) under SiO₂", "stack": "SiO₂ on strained Si₀.₅Ge₀.₅(001)", "series": ["the passivants of one bond (at Si89–Si104, one of the stack's own Si–Si bonds) in a stack of SiO₂ on strained Si₀.₅Ge₀.₅(001), by the passivant"], "model": "The clean cell has 208 atoms and is 10.9 × 10.9 Å in the plane. It repeats 18 Å of Si₀.₅Ge₀.₅ and 12 Å of amorphous SiO₂, with no vacuum. In the plane the Si₀.₅Ge₀.₅ has r²SCAN's lattice constant of Si (a = 5.444 Å). The alloy is ordered, but its atoms that bond to the film's anions are all Si, and so are those that bear H. Its band edges are those of a 16-atom cell, which in r²SCAN lay within 0.06 eV (about 10% of the gap) of the mean of six random 64-atom ones. The film is one small, fully bonded network of about 2.2 g/cm³, which stands in for the glass. The channel's atoms with one, two and three bonds to O number 2, 5 and 2 at interface 1, and 2, 5 and 0 at interface 2. The cell has the bonds of a model of SiO₂ on Si(001). That is one of 48 networks that were annealed by switching bonds under a model of springs, with six H atoms on chosen sorts of site. The learned potential PET-MAD relaxed the lowest, and r²SCAN chose among eight for a low energy, a clean gap, a small field in the channel and a usual density. The cell was aged until 47 anneals and pushes with PET-MAD proposed nothing that r²SCAN put 0.01 eV lower. r²SCAN then relaxed its atoms and its period. A real interface has many local structures, and this is only one. The disorder of so small a cell leaves a built-in field of about 0.5 V/nm in the film, in HSE06, which shifts its levels with depth.", "method": "Plane-wave PAW DFT in our DFT code, with waves that fade out about a cutoff of 510 eV and end at 561, the one k-point (¼, ¼, ¼) and 0.01 eV of Gaussian smearing. The meta-GGA r²SCAN and the screened hybrid HSE06 each relaxed all the atoms, at a fixed lattice. The learned potential PET-MAD, which knows no charge, relaxed 44 starts of the bare defect and 62 with the passivant, and proposed their forms. Rough neutral single points, and then the relaxed states' orbitals, suggested which charges could be stable with the Fermi level between about -1.6 and 2.5 eV on HSE06's scale below. No charge past ±4 was tried, nor past ±2 in a cell that differs from the clean one only by an O atom or an added H. r²SCAN relaxed the likeliest forms, and any that were built by rule, with the charge +3, +2, +1 or 0 when bare and +2, +1 or 0 with the passivant. In each charge that the bare defect or the passivated one held, it also relaxed any new form among the lowest two that another learned potential found from those forms and 32 or more distortions. For the bare and the passivated defect that search had two rounds, whose starts and forms are counted together, repeats included. The second had more and other distortions, and handed up to twice as many forms to r²SCAN. HSE06 relaxed the lowest of them, and further starts. Each charge's lowest state was then solved again with a free spin and a search for lower electronic states. A charge counts only if it stays at the defect, and its periodic images are removed by this study's own solution of Komsa and Pasquarello's model for layered dielectrics. The single points are only of the charges that HSE06 holds. So small a cell can't show a shallow level. A layer's band edges are calculated apart, in the same functional on a k-mesh, and lined up by the potential at its inner atoms. They are the bulk material's, and lack a thin layer's confinement, though a monolayer's are those of the lone sheet. A crystal's have r²SCAN's shift from spin–orbit coupling, which nothing else has, and a glass's lie in the tails of its bands. No energy has vibrations or temperature.", "known_errors": "Against 10 measured activation energies of H₂'s reaction with dangling bonds and of the H's loss, with zero-point terms, HSE06 was 0.35 eV off on average (16% of their size). That missed our marks, but beat predicting no change between like cases. The others' mean misses were: HISS 0.36 eV (17%), r²SCAN 0.39 eV (18%). At the Si and Ge of a channel, its barriers counted from H₂ in the gas were on average 0.33 eV too low (21%), and its energies to free an H atom 0.48 eV too high (18%). Some of the measured barriers count from H₂ dissolved in the oxide, which could move that first error by 0.1 eV (6%) either way. Those are all in Si, SiGe, SiC or SiO₂, and no other material's, passivant's or step's energy was checked. r²SCAN's anharmonic X–H stretches were on average 2.6% from 12 measured ones, some of them on free surfaces. That failed our check, as it did no better between like cases than predicting no change. Against 10 measured levels of dangling bonds at Si and SiC under SiO₂, HSE06 was 0.58 eV off on average (28% of the gap). That failed our check, as it did no better between like cases than predicting no change. On Si its +1/0 levels were on average 0.31 eV too low (28%), and its 0/−1 levels 0.13 eV too high (12%). On SiC those of a C adatom over a second-layer C, which may not be the measured centre, were 2.01 eV too high (62%). Against 46 measured levels of main-group defects in bulk crystals, placed in the middle of such stacks' channels, HSE06 gave a value for 43, and was 0.13 eV off on average (7% of the gap). That missed our marks, but beat predicting no change between like cases. Against 24 measured levels of transition metals placed likewise, HSE06 was 0.18 eV off on average (13% of the gap). That passed our check. Against 9 measured levels in insulators, which are less surely assigned, HSE06 gave a value for 7, and was 0.54 eV off on average (8% of the insulator's calculated gap), mostly too low. That missed our marks, but beat predicting no change between like cases. Against 36 measured valence offsets at insulators, HSE06 was 0.73 eV off on average (36% of their size), mostly too low. That missed our marks, but beat predicting no change between like cases. HSE06's isotropic hyperfine couplings were a median of 22% from 9 measured ones. That missed our marks, but beat predicting no change between like cases. This stack's HSE06 barrier for electrons from Si₀.₅Ge₀.₅ into amorphous SiO₂, as a mean over its interfaces, is 0.70 eV (23%) under one laboratory's measurement. A 4×4 k-mesh moved r²SCAN's formation energies of seven defects by up to 0.03 eV (about 1%) in a stack on Si that is 12 Å wide, and a Si vacancy's by 0.18 eV (about 5%) in one of 11 Å. The search for forms had one round unless the method says two, and it can miss a lower one, above all in a glass. After one round, a harder search put some charge over 0.1 eV lower in r²SCAN in 18 of 70 random defects, by 0.55 eV on average (19% of those formation energies) and up to 1.3. After two, a third round did so in 8 of 50 others, by 0.47 eV on average (23% of those formation energies) and up to 1.0. A state with fewer than two unpaired electrons had our DFT code's light search for lower electronic states, and its standard one lowered none of 180 such states. In 139 defects, VASP's r²SCAN levels on the same structures differed by 0.02 eV on average (0.8% of the first layer's HSE06 gap). In 73 cases drawn at random, a wider search from another seed found a passivated form over 0.1 eV lower in r²SCAN for 21, by up to 3.44 eV (74% of its binding energy). In 69 cases, VASP's r²SCAN binding energy on the same structures differed by 0.03 eV on average (0.5%).", "notes": ["In each charge the search preferred forms in which each group stays whole. One with other bonds can be lower.", "At a level outside the gap of Si₀.₅Ge₀.₅, one of the two charges would in time give its carrier to those bands. It stays at the defect here, since this thin cell's gap is wider or its own atoms hold it.", "With the passivant: In HSE06's charge +1 the defect's rebonding has left Ge103 short of a bond, about 3 Å away and 0.9 Å into the Si₀.₅Ge₀.₅ from interface 1, strained Si₀.₅Ge₀.₅(001) under SiO₂. In charge +1 an unpaired electron is centred there. A carrier on such an atom counts as staying at the defect, but the place given and the model of the images don't follow it there. ", "With the passivant: In charge +2 it lies 0.5 Å into the Si₀.₅Ge₀.₅ from interface 1, strained Si₀.₅Ge₀.₅(001) under SiO₂.", "With the passivant: In charge +1 it lies 0.5 Å into the Si₀.₅Ge₀.₅ from interface 1, strained Si₀.₅Ge₀.₅(001) under SiO₂.", "With the passivant: In charge 0 it lies 0.5 Å into the Si₀.₅Ge₀.₅ from interface 1, strained Si₀.₅Ge₀.₅(001) under SiO₂."], "conventions": "Edges, levels and orbitals count from each functional's own valence edge of Si₀.₅Ge₀.₅, where that layer comes nearest to the bare defect. A built-in field makes that edge vary with depth, which moves any energy that changes the charge. A binding energy is what it takes to remove the passivant, and a reaction energy is negative where passivation gives energy off. An energy at an edge or at mid-gap has the Fermi level there in Si₀.₅Ge₀.₅, and each defect in its lowest held charge. Atoms keep their numbers in the clean stack, added ones follow those, and z runs across the layers. Each near atom is at its periodic image nearest the defect, so a bond may cross the cell's edge. An IAO charge is an atom's charge in our DFT code's intrinsic atomic orbitals.", "band_edges_eV": {"HSE06": {"Si₀.₅Ge₀.₅": {"valence": 0.0, "conduction": 0.74}, "amorphous SiO₂": {"valence": -3.99, "conduction": 3.48}}, "HISS": {"Si₀.₅Ge₀.₅": {"valence": 0.0, "conduction": 0.98}, "amorphous SiO₂": {"valence": -4.53, "conduction": 4.01}}, "TASK": {"Si₀.₅Ge₀.₅": {"valence": 0.0, "conduction": 0.72}, "amorphous SiO₂": {"valence": -3.8, "conduction": 4.7}}, "r²SCAN": {"Si₀.₅Ge₀.₅": {"valence": 0.0, "conduction": 0.42}, "amorphous SiO₂": {"valence": -3.37, "conduction": 2.99}}, "G₀W₀ from HSE06, in the bulk crystal, on HSE06's scale, with no like correction to the defect's levels": {"known_error": "G₀W₀'s edges aren't shown to be better than the hybrids'. It has no vertex terms or vibrations, its gap of Si is 1.41 eV, or 26% over the 1.12 measured at room temperature, and a start from r²SCAN made seven crystals' gaps 6 to 15% narrower.", "Si₀.₅Ge₀.₅": {"valence": -0.55, "conduction": 0.43}}}, "binding_energy_eV": {"against a free H atom and a free OH radical": {"with both in charge +1": {"HSE06": 6.06, "HISS": 6.31, "r²SCAN": 6.33}, "with both in charge 0": {"HSE06": 5.32, "HISS": 5.48, "r²SCAN": 5.62}, "at the valence edge": {"HSE06": 5.32, "HISS": 5.48, "r²SCAN": 5.62}, "at mid-gap": {"HSE06": 5.32, "HISS": 5.48, "r²SCAN": 5.62}, "at the conduction edge": {"HSE06": 5.32, "HISS": 5.48, "r²SCAN": 5.62}}}, "reaction_energy_at_mid-gap_eV": {"exchanging atoms with H₂ molecules and O₂ molecules": {"HSE06": -2.66, "HISS": -2.99, "r²SCAN": -2.83}, "from H₂O": {"HSE06": -0.04, "HISS": -0.23, "r²SCAN": -0.35}}, "effect on the gap of Si₀.₅Ge₀.₅": {"bare, it is neutral across the gap; with the passivant, it is neutral across the gap": ["HSE06", "HISS", "TASK", "r²SCAN"]}, "lowest_held_charges_as_the_Fermi_level_rises_through_that_gap": {"bare": {"HSE06": ["0"], "HISS": ["0"], "TASK": ["0"], "r²SCAN": ["0"]}, "passivated": {"HSE06": ["0"], "HISS": ["0"], "TASK": ["0"], "r²SCAN": ["0"]}}, "charge_transition_levels_eV": {"bare": {"+1/0": {"HSE06": -1.39, "HISS": -1.3, "TASK": -1.94, "r²SCAN": -1.56}}, "passivated": {"+2/+1, which are never the lowest together in HSE06": {"HSE06": -0.43, "HISS": -0.4, "TASK": -0.72, "r²SCAN": -0.67}, "+2/0": {"HSE06": -0.54, "HISS": -0.44, "TASK": -0.79, "r²SCAN": -0.76}, "+1/0, which are never the lowest together in HSE06": {"HSE06": -0.64, "HISS": -0.47, "TASK": -0.85, "r²SCAN": -0.85}}}, "agreement_of_the_functionals": {"spread_of_the_binding_energy_at_mid-gap": "0.30 eV, or 6% of HSE06's binding energy", "all_give_the_reaction_with_the_elements_one_sign": true}, "bare_at_mid-gap_in_HSE06": [{"charge": "0", "net_spin_moment_mu_B": 0, "atoms": [{"atom": "Si89", "bonds_angstrom": {"O107": 1.636, "Si83": 2.307, "Si104": 2.331, "Ge86": 2.37}, "bond_angles_degrees": [102.7, 103.2, 104.9, 110.4, 112.5, 121.8], "iao_charge": 0.49, "iao_charge_in_the_clean_stack": 0.49}, {"atom": "Si104", "bonds_angstrom": {"O196": 1.64, "O144": 1.65, "Si96": 2.306, "Si89": 2.331}, "bond_angles_degrees": [104.4, 107.4, 107.4, 108.0, 109.8, 119.7], "iao_charge": 1.02, "iao_charge_in_the_clean_stack": 1.02}], "distances_across_the_defect_angstrom": {"Si89–Si104": 2.33}, "largest_move_of_a_host_atom_angstrom": {"within 5 Å": 0.01, "beyond": 0.01}, "included_correction_for_periodic_images_eV": 0.0}], "passivated_in_HSE06": [{"charge": "+2", "net_spin_moment_mu_B": 0, "atoms": [{"atom": "H209", "bonds_angstrom": {"Si104": 1.578, "Si89": 1.65}, "bond_angles_degrees": [134.9], "iao_charge": -0.17}, {"atom": "O210", "bonds_angstrom": {"H211": 0.986, "Si125": 1.676, "Ge103": 2.105}, "bond_angles_degrees": [96.7, 112.2, 144.3], "iao_charge": -0.76}, {"atom": "H211", "bonds_angstrom": {"O210": 0.986}, "iao_charge": 0.39}, {"atom": "Si89", "bonds_angstrom": {"O107": 1.606, "H209": 1.65, "Si83": 2.285, "Ge86": 2.333}, "bond_angles_degrees": [89.3, 104.1, 107.3, 111.2, 119.4, 121.0], "iao_charge": 0.78, "iao_charge_in_the_clean_stack": 0.49}, {"atom": "Si104", "bonds_angstrom": {"H209": 1.578, "O196": 1.608, "O144": 1.611, "Si96": 2.282}, "bond_angles_degrees": [98.5, 104.3, 107.5, 113.9, 113.9, 116.3], "iao_charge": 1.28, "iao_charge_in_the_clean_stack": 1.02}, {"atom": "Ge103", "bonds_angstrom": {"O210": 2.105, "Si96": 2.368, "Ge95": 2.43, "Si105": 2.443}, "bond_angles_degrees": [78.0, 99.9, 112.2, 117.7, 120.4, 127.9], "iao_charge": 0.23, "iao_charge_in_the_clean_stack": -0.24}, {"atom": "Si125", "bonds_angstrom": {"O201": 1.594, "O191": 1.613, "O152": 1.615, "O210": 1.676}, "bond_angles_degrees": [101.4, 102.3, 108.1, 111.1, 112.4, 120.7], "iao_charge": 1.85, "iao_charge_in_the_clean_stack": 1.51}], "distances_across_the_defect_angstrom": {"Si89–Si104": 2.98}, "new_bonds_angstrom": {"Si89–H209": 1.65, "Ge103–O210": 2.1, "Si104–H209": 1.58, "Si125–O210": 1.68, "O210–H211": 0.99}, "broken_bonds_angstrom": {"Si89–Si104": 2.98, "Ge103–Si125": 3.6}, "largest_move_of_a_host_atom_angstrom": {"within 5 Å": 0.67, "beyond": 0.23}, "included_correction_for_periodic_images_eV": 0.19}, {"charge": "+1", "net_spin_moment_mu_B": 1, "atoms": [{"atom": "H209", "bonds_angstrom": {"Si89": 1.485}, "iao_charge": -0.13}, {"atom": "O210", "bonds_angstrom": {"H211": 0.962, "Si125": 1.644}, "bond_angles_degrees": [113.8], "iao_charge": -0.84}, {"atom": "H211", "bonds_angstrom": {"O210": 0.962}, "iao_charge": 0.41}, {"atom": "Si89", "bonds_angstrom": {"H209": 1.485, "O107": 1.762, "Si83": 2.274, "Ge86": 2.324}, "bond_angles_degrees": [97.0, 97.3, 98.0, 106.4, 120.4, 128.2], "iao_charge": 0.55, "iao_charge_in_the_clean_stack": 0.49}, {"atom": "Si104", "bonds_angstrom": {"O196": 1.618, "O144": 1.622, "O107": 1.797, "Si96": 2.379}, "bond_angles_degrees": [97.9, 106.9, 109.7, 112.6, 114.4, 115.0], "iao_charge": 1.39, "iao_charge_in_the_clean_stack": 1.02}, {"atom": "Ge103", "bonds_angstrom": {"Si96": 2.365, "Si105": 2.411, "Ge95": 2.439}, "bond_angles_degrees": [110.1, 115.2, 116.7], "iao_charge": -0.14, "iao_charge_in_the_clean_stack": -0.24}, {"atom": "Si125", "bonds_angstrom": {"O201": 1.611, "O191": 1.635, "O152": 1.637, "O210": 1.644}, "bond_angles_degrees": [102.7, 105.7, 109.1, 110.8, 111.9, 116.0], "iao_charge": 1.82, "iao_charge_in_the_clean_stack": 1.51}], "distances_across_the_defect_angstrom": {"Si89–Si104": 2.93}, "new_bonds_angstrom": {"Si89–H209": 1.48, "Si104–O107": 1.8, "Si125–O210": 1.64, "O210–H211": 0.96}, "broken_bonds_angstrom": {"Si89–Si104": 2.93, "Ge103–Si125": 3.43}, "largest_move_of_a_host_atom_angstrom": {"within 5 Å": 1.67, "beyond": 0.54}, "hirshfeld_spins": {"Ge103": 0.52}, "hyperfine_couplings_MHz": [{"atom": "Ge103", "isotope": "Ge-73", "isotropic": -98.5, "principal_values": [-156.1, -69.9, -69.6]}, {"atom": "Si87", "isotope": "Si-29", "isotropic": -44.3, "principal_values": [-52.5, -41.1, -39.3]}, {"atom": "O210", "isotope": "O-17", "isotropic": -26.1, "principal_values": [-31.1, -23.7, -23.6]}, {"atom": "Si105", "isotope": "Si-29", "isotropic": 23.1, "principal_values": [19.0, 24.9, 25.5]}], "included_correction_for_periodic_images_eV": 0.07}, {"charge": "0", "net_spin_moment_mu_B": 0, "atoms": [{"atom": "H209", "bonds_angstrom": {"Si89": 1.487}, "iao_charge": -0.15}, {"atom": "O210", "bonds_angstrom": {"H211": 0.969, "Si104": 1.638}, "bond_angles_degrees": [116.7], "iao_charge": -0.84}, {"atom": "H211", "bonds_angstrom": {"O210": 0.969}, "iao_charge": 0.38}, {"atom": "Si89", "bonds_angstrom": {"H209": 1.487, "O107": 1.619, "Si83": 2.279, "Ge86": 2.334}, "bond_angles_degrees": [99.4, 102.5, 106.9, 111.6, 115.3, 118.6], "iao_charge": 0.69, "iao_charge_in_the_clean_stack": 0.49}, {"atom": "Si104", "bonds_angstrom": {"O196": 1.637, "O210": 1.638, "O144": 1.642, "Si96": 2.319}, "bond_angles_degrees": [96.6, 104.9, 106.5, 110.6, 113.9, 123.8], "iao_charge": 1.43, "iao_charge_in_the_clean_stack": 1.02}], "distances_across_the_defect_angstrom": {"Si89–Si104": 3.4}, "new_bonds_angstrom": {"Si89–H209": 1.49, "Si104–O210": 1.64, "O210–H211": 0.97}, "broken_bonds_angstrom": {"Si89–Si104": 3.4}, "largest_move_of_a_host_atom_angstrom": {"within 5 Å": 0.93, "beyond": 0.48}, "included_correction_for_periodic_images_eV": 0.0, "near_atoms_angstrom": {"Si104": [-0.14, -0.21, 0.33], "O144": [-0.48, 1.38, 0.12], "O196": [1.34, -0.79, 0.71], "O210": [-0.87, -0.61, 1.74], "H209": [0.86, -0.05, -1.89], "Si96": [-0.89, -1.45, -1.49], "H211": [-1.7, -0.15, 1.95], "O107": [2.29, 1.59, -0.68], "Si101": [-1.67, 2.42, -0.33], "Si89": [1.85, 1.03, -2.13], "Si131": [1.65, -2.07, 1.68], "Ge103": [-2.31, -2.6, 0.06], "O191": [0.49, -3.22, 1.65], "Si87": [-2.09, -0.11, -3.0], "O174": [-3.32, 0.15, 2.06], "Si97": [2.47, 3.04, 0.02], "Ge88": [0.59, -2.83, -2.87], "Si125": [-1.08, -3.62, 1.92], "Si105": [-3.9, -1.16, 1.19], "Ge86": [0.6, 2.6, -3.32], "O179": [0.3, -0.01, 4.53], "O169": [-2.05, 1.08, 4.12], "Si83": [3.44, -0.16, -3.24], "Si135": [-3.52, 0.69, 3.6], "Ge75": [1.93, -1.5, -4.46]}}], "hydrogen's_vibrations_in_r²SCAN": {"charge": "0", "stretches_with_only_that_bond's_atoms_moving_per_cm": [{"bond": "Si89–H209", "length_angstrom": 1.487, "with_H": {"harmonic": 2138, "anharmonic_fundamental": 2051}, "with_D": {"harmonic": 1538, "anharmonic_fundamental": 1493}}, {"bond": "O210–H211", "length_angstrom": 0.972, "with_H": {"harmonic": 3517, "anharmonic_fundamental": 3246}, "with_D": {"harmonic": 2560, "anharmonic_fundamental": 2417}}]}, "higher_forms_with_the_passivant": {"charge +2": {"HSE06": [{"eV_higher": 0.09, "net_spin_moment_mu_B": 0, "new_bonds_angstrom": {"Ge86–H209": 1.76, "Si89–H209": 1.58, "Ge103–O210": 2.14, "Si125–O210": 1.69, "O210–H211": 0.97}, "broken_bonds_angstrom": {"Ge86–Si89": 3.05, "Ge103–Si125": 3.58}}], "r²SCAN": [{"eV_higher": 0.06, "net_spin_moment_mu_B": 0, "new_bonds_angstrom": {"Si89–H209": 1.68, "Ge103–O210": 2.24, "Si104–H209": 1.57, "Si125–O210": 1.68, "O210–H211": 0.97}, "broken_bonds_angstrom": {"Si89–Si104": 3.0, "Ge103–Si125": 3.61}}]}, "charge +1": {"HSE06": [{"eV_higher": 0.19, "net_spin_moment_mu_B": 1, "new_bonds_angstrom": {"Si89–H209": 1.62, "Si104–H209": 1.6, "Si125–O210": 1.64, "O210–H211": 0.96}, "broken_bonds_angstrom": {"Si89–Si104": 3.0, "Ge103–Si125": 3.49}}], "r²SCAN": [{"eV_higher": 0.11, "net_spin_moment_mu_B": 1, "new_bonds_angstrom": {"Si89–H209": 1.63, "Si104–H209": 1.6, "Si125–O210": 1.65, "O210–H211": 0.97}, "broken_bonds_angstrom": {"Si89–Si104": 3.02, "Ge103–Si125": 3.48}}, {"eV_higher": 0.33, "net_spin_moment_mu_B": 1, "new_bonds_angstrom": {"Si89–H209": 1.62, "Si104–H209": 1.6, "Si125–O210": 1.62, "O210–H211": 0.97}, "broken_bonds_angstrom": {"Si89–Si104": 3.03, "Ge103–Si125": 3.61}}, {"eV_higher": 1.06, "net_spin_moment_mu_B": 1, "new_bonds_angstrom": {"Si89–Si96": 2.45, "Si104–O210": 1.64, "O107–H209": 1.0, "O210–H211": 0.98}, "broken_bonds_angstrom": {"Si89–Si104": 3.35, "Si96–Ge103": 3.31}}]}, "charge 0": {"r²SCAN": [{"eV_higher": 0.18, "net_spin_moment_mu_B": 0, "new_bonds_angstrom": {"Si89–H209": 1.49, "Si104–O210": 1.66, "O210–H211": 0.97}, "broken_bonds_angstrom": {"Si89–Si104": 3.47}}, {"eV_higher": 0.61, "net_spin_moment_mu_B": 0, "new_bonds_angstrom": {"Si89–O210": 1.7, "Si104–H209": 1.5, "Si104–O210": 1.98, "O210–H211": 0.97}, "broken_bonds_angstrom": {"Si89–Si104": 3.39}}, {"eV_higher": 0.82, "net_spin_moment_mu_B": 0, "new_bonds_angstrom": {"Si89–H209": 1.6, "Si104–H209": 1.63, "Si125–O210": 1.66, "O210–H211": 0.97}, "broken_bonds_angstrom": {"Si89–Si104": 3.03, "Ge103–Si125": 3.15}}, {"eV_higher": 0.87, "net_spin_moment_mu_B": 0, "new_bonds_angstrom": {"Si89–H209": 1.48, "Si104–O107": 1.83, "Si125–O210": 1.66, "O210–H211": 0.97}, "broken_bonds_angstrom": {"Si89–Si104": 2.94, "Ge103–Si125": 3.02}}, {"eV_higher": 1.05, "net_spin_moment_mu_B": 0, "new_bonds_angstrom": {"Si96–H209": 1.5, "Si104–O210": 1.65, "O210–H211": 0.97}, "broken_bonds_angstrom": {"Si96–Si104": 3.08}}, {"eV_higher": 1.56, "net_spin_moment_mu_B": 0, "new_bonds_angstrom": {"Si89–Si96": 2.35, "Ge103–Si104": 2.53, "Si104–O210": 1.69, "O107–H209": 1.0, "O210–H211": 0.97}, "broken_bonds_angstrom": {"Si89–Si104": 3.58, "Si96–Ge103": 3.44}}]}}, "run_times": ["r²SCAN relaxation in our DFT code, 13 runs (208 atoms): 54 to 414 s each on 16 vCPUs (AMD EPYC, AMD EPYC 9755, Intel Xeon).", "search of the defect's forms with the learned potential PET-MAD, 4 runs (208 to 211 atoms): 115 to 377 s each on 16 vCPUs (AMD EPYC, Intel Xeon).", "r²SCAN single point with a search for lower states in our DFT code, 4 runs (208 atoms): 113 to 633 s each on 16 vCPUs (AMD EPYC, Intel Xeon).", "r²SCAN rough single points on the proposed forms in our DFT code, 5 runs (208 to 211 atoms): 80 to 145 s each on 16 vCPUs (AMD EPYC 9755, Intel Xeon, Intel Xeon 6975P-C).", "relaxations with a learned potential, and not DFT, 11 runs (208 to 211 atoms): 4 to 16 s each on one shared H100.", "HSE06 relaxation in our DFT code, 4 runs (208 atoms): 292 to 3,841 s each on 16 vCPUs (AMD EPYC, Intel Xeon).", "HSE06 single point with a search for lower states in our DFT code (208 atoms): 31 s on one H200.", "HSE06 single point with a search for lower states in our DFT code, 6 runs (208 to 211 atoms): 34 to 46 s each on one H100.", "HISS single point with a search for lower states in our DFT code, 6 runs (208 to 211 atoms): 47 to 68 s each on one H100.", "TASK single point with a search for lower states in our DFT code, 5 runs (208 to 211 atoms): 12 to 20 s each on one H100.", "TASK single point with a search for lower states in our DFT code (208 atoms): 99 s on 16 vCPUs (AMD EPYC).", "r²SCAN relaxation in our DFT code, 24 runs (208 to 211 atoms): 11 to 24 s each on one H100.", "r²SCAN single point with a search for lower states in our DFT code, 7 runs (211 atoms): 11 to 21 s each on one H100.", "HSE06 relaxation in our DFT code, 5 runs (211 atoms): 16 to 39 s each on one H100.", "r²SCAN displacements of hydrogen in our DFT code (211 atoms): 695 s on 16 vCPUs (Intel Xeon 6975P-C)."]}